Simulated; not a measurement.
{"formula": "Fe0.733Ni0.267B", "space_group": "Cmcm", "property": "random alloy", "of": {"alloy": "Fe1-xNixB", "x": 0.267}, "method": {"name": "r²SCAN on a special quasirandom cell of 60 atoms, at 0 K and without the entropy of mixing", "program": "The DFT code, and icet 4.0 for the arrangement", "known_error": "We have no test on such alloys, and in our tests on eight alloys of two metals, the mixing energy missed the measured or fitted one by 17 meV per atom on average, and by 48 in Cu–Au."}, "notes": ["The cell's spins were started in the ferromagnetic order that was found for FeB. No other start was tried, so a lower state may exist, and a real alloy's spins may be disordered. The mixing energy is taken from each end member's own lowest state, which for NiB has no moments.", "In our tests on metals, r²SCAN made strong magnets' moments 14% too large on average, and gave moments to many that have no magnetic order, which can also shift a mixing energy.", "The distances are means over each shared site's 7 nearest atoms.", "r²SCAN puts the magnetic metals Cr, Fe and Co too low in energy beside many of their compounds, so one that has been made can seem unstable, most of all where that element is among its competing phases. In our tests, the formation energies of CoSb, Co₂P, Zr₂Co, HfCo₂, FeGe, FeSi and Cr₃Si lay about 0.1 to 0.2 eV per atom above measured ones, but those of Pt's alloys with Cr or Fe (CrPt₃, FePt, FePt₃ and Fe₃Pt) lay about as far below."], "values": {"mixing_energy_meV_per_atom": 18.9, "interaction_parameter_eV_per_shared_site": 0.194, "formation_energy_eV_per_atom": -0.241, "net_spin_moment_μB_per_atom": 0.66, "mean_sizes_of_spin_moments_in_atomic_spheres_μB": {"Fe": 1.88}, "density_g_per_cm3": 6.99, "volume_Å3_per_atom": 8.0, "volume_above_vegards_law_percent": -0.1, "mean_nearest_neighbour_distances_Å": {"Fe–B": 2.15, "Ni–B": 2.15}}, "structure": {"cell": {"a": 2.909, "b": 7.495, "c": 2.937}, "sites": [[{"Fe": 0.733, "Ni": 0.267}, "4c", 0, 0.1451, 0.25], ["B", "4c", 0, 0.4319, 0.25]], "relaxed_in": "r²SCAN", "starting_structure": "one between the relaxed FeB and NiB, both begun in the structure of FeB, which is a calculated one from the Materials Project"}, "ground_state": {"method": "r²SCAN", "program": "dft", "energy_above_hull_meV_per_atom": 23}, "notes_on_the_results": {"notes": ["Among measured and predicted phases the hull is of FeNiB2 (Amm2) and FeB (Cmcm), and lies 4 meV per atom below the end members in this structure, from which the mixing energy is taken.", "The mixing energy takes the end members on the cell's own k-points, and would be 18.9 meV per atom with them on their usual meshes. In our tests on small cells of metals, the k-points left errors of up to 4 meV per atom in the mixing energy.", "The structure is the supercell's average, in FeB's symmetry, and the atoms lie up to 0.05 Å from its sites. A learned potential took the relaxation's first steps, and DFT finished it.", "The formation energy is relative to ferromagnetic bcc Fe, ferromagnetic fcc Ni and α-rhombohedral B."]}, "run_times": {"this_property": ["r²SCAN single point, 12 runs: from 6 s (4 atoms, 270 k-points, spin-polarised) to 12 s (8 atoms, 720 k-points, spin-polarised, light settings) on 4 vCPUs (AMD EPYC), summing to 1.8 min.", "r²SCAN single point, 8 runs (spin-polarised): from 4 s (8 atoms, 720 k-points, light settings) to 7 s (8 atoms, 1,352 k-points) on 16 vCPUs (AMD EPYC), summing to 45 s.", "r²SCAN relaxation, 6 runs (spin-polarised): from 7 s (4 atoms, 1,200 k-points, 7 steps) to 17 s (16 atoms, 330 k-points, 9 steps) on 16 vCPUs (AMD EPYC), summing to 63 s.", "r²SCAN relaxation, 2 runs (4 atoms, 1,200 k-points): 6 s (2 steps) and 24 s (8 steps) on 4 vCPUs (AMD EPYC).", "r²SCAN single point with band energies (4 atoms, 6,912 k-points, bands at 1,002 k-points, spin-polarised): 8 s on 16 vCPUs (AMD EPYC).", "The learned potential PET-OMat, first guess at the structure, which DFT may not use (4 atoms): 8 s on 4 vCPUs (AMD EPYC).", "r²SCAN single point, 4 runs (4 atoms): from 6 s (270 k-points, spin-polarised) to 9 s (1,440 k-points, spin-polarised, light settings) on 4 vCPUs (AMD EPYC), summing to 31 s.", "r²SCAN single point, 3 runs: from 10 s (4 atoms, 3,150 k-points) to 7.0 min (60 atoms, 210 k-points, spin-polarised) on 16 vCPUs (AMD EPYC), summing to 7.5 min.", "r²SCAN relaxation (4 atoms, 1,200 k-points, 7 steps): 13 s on 4 vCPUs (AMD EPYC).", "r²SCAN relaxation, 2 runs: 17 s (4 atoms, 6,600 k-points, 9 steps) and 6.0 min (60 atoms, 100 k-points, spin-polarised, 6 steps) on 16 vCPUs (AMD EPYC).", "r²SCAN single point with band energies (4 atoms, 1,440 k-points, bands at 1,002 k-points): 10 s on 4 vCPUs (Intel Xeon).", "The learned potential PET-OMat, relaxations of the shaken end members, with the choice of their supercell (60 atoms): 31 s on 4 vCPUs (AMD EPYC).", "icet and the learned potential PET-OMat, search for a special quasirandom structure, and its relaxation to start DFT from (60 atoms): 41 s on 4 vCPUs (AMD EPYC).", "Together these used 4.5 vCPU-hours.", "Its runs, timed or not, include those on its pure end members."]}}